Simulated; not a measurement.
{"formula": "Ta2S3", "space_group": "P2_1/m", "property": "relaxed structure and formation energy", "method": {"name": "r²SCAN", "program": "dft", "known_error": "On compounds other than oxides and halides in our tests, it missed measured formation enthalpies by 0.06 eV per atom and volumes by 1.6% on average. Its competing phases and elements may have used any of our builds. Put on one zero, their energies agreed within 0.13 meV per atom in nine of ten, but about one magnetic run in fifty ended in another state."}, "notes": ["A learned potential took the relaxation's first steps, and DFT finished it. No distortion of lower symmetry was looked for, except any that an order of spins or orbitals brings, so the crystal may be unstable against one.", "The values with spin–orbit coupling rest on a further run, with no atom moved. All the others leave it out.", "The hull is built from a list of measured and predicted phases of these elements, in the same method. Most of those were relaxed by a learned potential and then loosely by DFT, which in a few left the potential's cell as it was.", "In our tests the cohesive energies of 22 transition metals missed by 0.4 eV per atom on average, and a compound carries its elements' errors in proportion.", "The states at the Fermi level are averaged over about 0.1 eV.", "A label such as Ta1 counts that element's sites, in the structure's order.", "The formation energy is relative to bcc Ta and orthorhombic S₈."], "values": {"formation_energy_eV_per_atom": -1.151, "energy_above_hull_meV_per_atom": 64, "cohesive_energy_eV_per_atom": 6.11, "band_gap_eV": 0.0, "states_at_fermi_level_per_eV_per_atom": 0.45, "unenhanced_sommerfeld_coefficient_mJ_per_K2_per_mol_of_atoms": 1.06, "density_g_per_cm3": 8.53, "volume_Å3_per_atom": 17.84, "magnetic_order": "none", "formation_energy_with_spin_orbit_eV_per_atom": -1.147, "band_gap_with_spin_orbit_eV": 0.0, "states_at_fermi_level_with_spin_orbit_per_eV_per_atom": 0.43, "dimensions_of_bonding": 3, "is_polar": false, "nearest_neighbours_Å": {"Ta–S": 2.39}, "neighbours": {"Ta1": "6 S at 2.39 to 2.61 Å and 5 Ta (2 at 3.04, 1 at 3.23 and 2 at 3.33 Å) [TaS₆ octahedron, angles 79 to 102°]", "Ta2": "6 S at 2.43 to 2.79 Å and 5 Ta (2 at 2.86, 1 at 3.23 and 2 at 3.33 Å) [TaS₆ octahedron, uneven bonds, angles 76 to 109°]", "S1": "4 Ta (2 at 2.43, 1 at 2.46 and 1 at 2.59 Å)", "S2": "3 Ta (1 at 2.39 and 2 at 2.43 Å)", "S3": "5 Ta (2 at 2.60, 2 at 2.61 and 1 at 2.79 Å)"}, "lowest_mixture_of_other_formulas": [{"formula": "Ta5S8", "space_group": "P6_3/mmc", "share_of_atoms": 0.929, "formation_energy_eV_per_atom": -1.24, "structure_is_by_analogy": true}, {"formula": "Ta3S2", "space_group": "Aem2", "share_of_atoms": 0.071, "formation_energy_eV_per_atom": -0.88, "structure_is_from": "the Materials Project"}], "energy_above_that_mixture_meV_per_atom": 63}, "structure": {"cell": {"a": 6.217, "b": 3.326, "c": 8.853, "beta": 102.96}, "sites": [["Ta", "2e", 0.1191, 0.25, 0.1373], ["Ta", "2e", 0.3159, 0.25, 0.5072], ["S", "2e", 0.5212, 0.25, 0.3002], ["S", "2e", 0.736, 0.25, 0.0137], ["S", "2e", 0.9648, 0.25, 0.6556]], "relaxed_in": "r²SCAN", "before_relaxation": {"source": "a calculated one, made by putting other elements into a structure from the Materials Project or the Crystallography Open Database and relaxing it with the learned potential PET-OMat", "space_group": "P2_1/m", "cell": {"a": 6.271, "b": 3.319, "c": 8.888, "beta": 103.03}, "sites": [["Ta", "2e", 0.1189, 0.25, 0.1379], ["Ta", "2e", 0.3153, 0.25, 0.5075], ["S", "2e", 0.5158, 0.25, 0.2997], ["S", "2e", 0.7352, 0.25, 0.0124], ["S", "2e", 0.9668, 0.25, 0.6559]]}}, "notes_on_the_results": {"notes": ["Through its 6 S, Ta1 shares a face with 1 Ta, edges with 4 Ta, and corners with 6 Ta (Ta–S–Ta 126 to 129°). Through its 6 S, Ta2 shares a face with 1 Ta, edges with 6 Ta, and corners with 6 Ta (Ta–S–Ta 126 to 129°).", "The crystal lies 64 meV per atom above another structure of this formula, one built by analogy with a form of Ta₃NbS₆, in space group P6_322. That structure has a formation energy of −1.215 eV per atom and 18.2 Å³ per atom, and is listed with 20 atoms in its primitive cell. On its own mesh of k-points, that structure's gap is 0.3 eV in r²SCAN (a full calculation may find another magnetic order, and a gap that differs by about 1 eV).", "The relaxed crystal is itself among the listed phases, one built by analogy.", "No lower state came from starting with parallel or opposed spins. The relaxation ended with a net 0.06 μB in its cell of 10 atoms, which counts as only a trace, so the final run had no spin."]}, "run_times": {"relaxation_and_ground_state": ["The learned potential PET-MAD, first guess at the structure, which DFT may not use (10 atoms): 10 s on 4 vCPUs (Intel Xeon).", "r²SCAN single point, 13 runs: from 8 s (10 atoms, 48 k-points, spin-polarised) to 92 s (10 atoms, 168 k-points, spin-polarised, light settings) on 4 vCPUs, summing to 7.2 min.", "r²SCAN relaxation, 2 runs (10 atoms, 210 k-points, spin-polarised, 6 steps): 55 to 65 s each on 4 vCPUs (Intel Xeon Platinum 8488C).", "r²SCAN single point with band energies (10 atoms, 280 k-points, bands at 351 k-points): 61 s on 4 vCPUs (Intel Xeon Platinum 8488C).", "r²SCAN single point with density of states (10 atoms, 120 k-points, 960-point k-mesh for the density of states): 18 s on 4 vCPUs (AMD EPYC 9R14).", "r²SCAN+SOC single point with density of states (10 atoms, 120 k-points, 960-point k-mesh for the density of states): 30 s on 16 vCPUs (Intel Xeon).", "Together these used 51 vCPU-minutes."]}}